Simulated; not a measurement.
{"formula": "CaMo3(BO3)4", "space_group": "C2", "property": "relaxed structure and formation energy", "method": {"name": "r²SCAN+U (U = 2.7 eV on Mo)", "program": "our DFT code", "known_error": "On oxides and halides with a U in our tests, it missed measured formation enthalpies by 0.03 eV per atom and volumes by 1% on average. Its competing phases and elements may have used any of our builds. Put on one zero, their energies agreed within 0.13 meV per atom in nine of ten, but about one magnetic run in fifty ended in another state."}, "notes": ["The hull is built from a list of measured and predicted phases of these elements, in the same method. Most of those were relaxed by a learned potential and then loosely by DFT, which in a few left the potential's cell as it was.", "The energies of the metals with a U, and of O₂, F₂ and Cl₂, each have a shift that is fitted to measured formation enthalpies.", "A label such as Mo1 counts that element's sites, in the structure's order.", "The formation energy is relative to fcc Ca, Mo's fitted energy, α-rhombohedral B and O₂'s fitted energy.", "Our list of phases has no other structure of this formula, so none was compared.", "In r²SCAN+U, our DFT code puts Mo₂O₃, of which our lists have no measured sample, 0.2 eV per Mo below a mixture of Mo and MoO₂, with the metal at its fitted energy. VASP, whose U acts on other orbitals, puts it 0.1 eV above. So the energy of a reaction in which trivalent Mo changes its valence is unsure by a few tenths of an eV per Mo, which can bear on the energy above the hull.", "The gap in r²SCAN+U may be too narrow, but a U on Mo or W can also open a gap in a crystal that is really a metal.", "r²SCAN+U can choose the wrong magnetic order, or give one to a crystal that really has none.", "With a U, an order of the d orbitals can distort a crystal far more than it really does."], "caution": "Some of these results are doubtful; see the notes after them.", "structure": {"cell": {"a": 7.74, "b": 9.726, "c": 6.263, "beta": 111.65}, "sites": [["Ca", "2a", 0, 0, 0], ["Mo", "2a", 0, 0.4427, 0], ["Mo", "4c", 0.2261, 0.7698, 0.5499], ["B", "2b", 0, 0.0484, 0.5], ["B", "2b", 0, 0.4953, 0.5], ["B", "4c", 0.2204, 0.7223, 0.0563], ["O", "2b", 0, 0.6349, 0.5], ["O", "2b", 0, 0.906, 0.5], ["O", "4c", 0.0638, 0.4243, 0.3539], ["O", "4c", 0.0752, 0.1126, 0.3608], ["O", "4c", 0.1677, 0.7992, 0.1999], ["O", "4c", 0.1959, 0.5826, 0.0224], ["O", "4c", 0.1965, 0.2905, 0.08]], "relaxed_in": "r²SCAN+U (U = 2.7 eV on Mo)", "before_relaxation": {"source": "a calculated one from the Alexandria database", "space_group": "R32", "cell": {"a": 9.905, "c": 8.056}, "sites": [["Ca", "3a", 0, 0, 0], ["Mo", "9d", 0.5477, 0, 0], ["B", "3b", 0, 0, 0.5], ["B", "9e", 0.4489, 0, 0.5], ["O", "9e", 0.5909, 0, 0.5], ["O", "9e", 0.8604, 0, 0.5], ["O", "18f", 0.0179, 0.2091, 0.1826]]}}, "values": {"formation_energy_eV_per_atom": -2.501, "energy_above_hull_meV_per_atom": 58, "band_gap_eV": 0.77, "gap_is_direct": false, "least_direct_gap_eV": 0.82, "density_g_per_cm3": 4.27, "volume_Å3_per_atom": 10.95, "magnetic_order": "ferromagnetic", "kind_of_order_is_decided_in_this_method": true, "net_moment_μB_per_formula_unit": 8.0, "dimensions_of_bonding": 3, "is_polar": true, "nearest_neighbours_Å": {"B–O": 1.34, "Mo–O": 2.0, "Ca–O": 2.38}, "neighbours": {"Ca": "6 O (2 at 2.38, 2 at 2.42 and 2 at 2.54 Å) [distorted CaO₆ trigonal prism; 2 more O at 3.16 Å]", "Mo1": "6 O (2 at 2.00, 2 at 2.05 and 2 at 2.09 Å) [MoO₆ octahedron, angles 79 to 96°]", "Mo2": "6 O at 2.09 to 2.18 Å [MoO₆ octahedron, angles 76 to 104°]", "B1, B2 and B3": "3 O at 1.34 to 1.41 Å", "O1, O2, O3 and O7": "1 B at 1.36 to 1.41 Å and 2 Mo at 2.05 to 2.18 Å", "O4, O5 and O6": "1 B at 1.34 to 1.38 Å, 1 Mo at 2.00 to 2.09 Å (B–O–Mo 127 to 138°) and 1 Ca at 2.38 to 2.54 Å"}, "shortest_distances_of_other_pairs_Å": {"Mo–Mo": 3.3, "Ca–Mo": 3.86}, "lowest_mixture_of_other_formulas": [{"formula": "MoBO3", "space_group": "R-3c", "share_of_atoms": 0.667, "formation_energy_eV_per_atom": -2.383, "structure_is_by_analogy": true}, {"formula": "CaB2O4", "space_group": "Pccn", "share_of_atoms": 0.233, "formation_energy_eV_per_atom": -3.019, "structure_is_from": "the Materials Project"}, {"formula": "CaMoO4", "space_group": "I4_1/a", "share_of_atoms": 0.1, "formation_energy_eV_per_atom": -2.662, "structure_is_from": "the Materials Project"}], "energy_above_that_mixture_meV_per_atom": 58}, "notes_on_the_results": {"notes": ["DFT reaches this structure both by itself and after a learned potential has taken the relaxation's first steps. No distortion of lower symmetry was looked for, except any that an order of spins or orbitals brings, so the crystal may be unstable against one.", "The crystal's relaxation began in space group R32 with 20 atoms in the primitive cell, and didn't keep that symmetry.", "Through its 6 O, Ca shares corners with 6 Mo and 6 B. Through its 6 O, each Mo shares edges with 2 Mo, and corners with 2 Ca and 6 B. Through their 3 O, B1 and B3 each share corners with 2 Ca and 4 Mo. Through its 3 O, B2 shares corners with 6 Mo.", "Occupations of the d shells' natural orbitals, out of 1 for each spin, with U = 2.7 eV on Mo: Mo1, majority 0.98 × 2, 0.36, 0.32, 0.27 and minority 0.32, 0.30, 0.17, 0.13 × 2; Mo2, majority 0.99, 0.98 × 2, 0.29, 0.27 and minority 0.24, 0.23, 0.09, 0.08 × 2.", "The electrons with a U may settle in several states, and this is the lowest that a search found in this cell. The orbitals with a U have less symmetry than the starting structure, and the atoms were free to follow.", "The band gap is indirect, from a point near k = (0.66, 0, 0.2) to the zone-boundary point k = (0, 1, 0). Both edges of the gap belong to the majority spin. The least direct gap within one spin lies at a point near k = (0.84, 0, −0.26). Here k is in the reciprocal axes of the conventional cell.", "A U works against bonds between atoms of Mo or W, and favours moments in their place. In our tests the U stretched the Mo–Mo pairs of four halides 0.6 to 0.7 Å beyond their measured lengths, which r²SCAN alone missed by 0.2 to 0.3. It stretched two other crystals' by 0.2, and left several as they were. In this crystal, atoms of Mo or W have moments, and their polyhedra share edges or faces. Not all such neighbours really bond. But if these do, their moments, their couplings and the gap may be false, and a form with shorter bonds may be more stable. An oxide may also seem much more stable than it is: of 36 with such moments, the U lowered the energy above the hull in 28, and by over 100 meV per atom in 11."]}, "run_times": {"relaxation_and_ground_state": ["The learned potential PET-MAD, first guess at the structure, which DFT may not use (20 atoms): 11 s on 4 vCPUs (AMD EPYC).", "Our DFT code, r²SCAN+U single point (20 atoms, 54 k-points, spin-polarised): 35 s on 4 vCPUs (AMD EPYC).", "Our DFT code, r²SCAN+U single point (40 atoms, 80 k-points, spin-polarised, light settings): 25 s on 16 vCPUs (AMD EPYC).", "Our DFT code, r²SCAN+U search for the lowest filling of the orbitals, 4 runs (spin-polarised, light settings): from 86 s (40 atoms, 9 k-points) to 2.5 min (20 atoms, 3×3×3 k-mesh) on 4 vCPUs (AMD EPYC), summing to 7.4 min.", "Our DFT code, r²SCAN+U single point, 10 runs: from 15 s (20 atoms, 180 k-points, light settings) to 55 s (40 atoms, 12 k-points, spin-polarised, light settings) on 4 vCPUs (AMD EPYC), summing to 5.1 min.", "Our DFT code, r²SCAN+U single point, 17 runs (spin-polarised): from 14 s (20 atoms, 180 k-points, light settings) to 2.2 min (80 atoms, 64 k-points, light settings) on 16 vCPUs (AMD EPYC), summing to 16 min.", "Our DFT code, r²SCAN+U relaxation, 7 runs (spin-polarised): from 23 s (20 atoms, 176 k-points, 2 steps) to 3.3 min (40 atoms, 96 k-points, 13 steps) on 16 vCPUs (AMD EPYC), summing to 12 min.", "Our DFT code, r²SCAN+U single point with band energies, 3 runs (20 atoms, 192 k-points, spin-polarised): from 34 s (bands at 15 k-points) to 84 s (bands at 186 k-points) on 16 vCPUs (AMD EPYC), summing to 2.7 min.", "Together these used 9.0 vCPU-hours."]}}